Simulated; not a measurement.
{"reaction": "[NiCl(H₂O)₅]²⁺ + e⁻ ⇌ [NiCl(H₂O)₅]⁺", "what": "Reduction of Ni(III) with 1 × chloride, at a net charge of +2, to Ni(II), with no proton", "ligand": {"name": "chloride", "as_a_neutral_molecule": "HCl", "SMILES_without_its_movable_protons,_and_with_its_donors_numbered": "[Cl-:1]"}, "about": "An equilibrium in water at 25 °C and infinite dilution, of the sort that decides what wet etches, cleans and polishes dissolve and keep in solution. A complex here has one central atom, and is given in its lowest form found, with whatever number of bound waters that has. Ions and ligands are crossed to fill series, so many of these species would really precipitate, polymerise or react further, or form too slowly to be seen, and none of that is considered.", "series": ["Reduction of M(III) with 1 × chloride, at a net charge of +2, to M(II), with no proton", "Reduction of Ni(III) with 1 × L, at a net charge of +2, to Ni(II), with no proton", "Reduction of Ni(III) with n × chloride, at a net charge of +3 − n, to Ni(II), with no proton", "Reduction of Ni(III) with 1 × chloride, at a net charge of q, to Ni(II), with no proton"], "method": {"solvent": "There are two models of the water, both inside a continuum. The fuller one gives each solute 12 explicit outer waters, beyond any that are bound to its centre. The other has no outer waters. The continuum has no hydrogen bonds, and hydrates small or highly charged ions too weakly, so without outer waters a reaction that neutralises charge is often too favourable by many powers of ten.", "structures": "The learned potential OrbMol-v2, with a cheap continuum and corrections from DFT, searched the number of bound waters, the donors, the protons' places, the shape and the conformation. The lowest forms were then relaxed in B3LYP-D4 by PySCF, in C-PCM water with SMD's radii, with def2-SVP on H to F, def2-TZVP on heavier atoms (less the main groups' f functions), and diffuse functions on N, chalcogens and halogens. They were ranked by their free energy in ωB97M-V, the main method, less 8 kJ/mol for each bound water, which is our estimate of its gain from outer waters. The lowest was given outer waters, as were any close second and any likely form with one or two more bound waters, which may last only among outer ones. The lowest of those was then taken, by that method and the potential's vibrations, or by DFT's own where those were in doubt. It's used in every method. The model with no outer waters uses the form from which that cluster was begun, which needn't be its own lowest. Except under its clusters, a species is described below as it is with no outer waters.", "outer_waters": "The learned potential searched about 250 arrangements of the outer waters on that form, and B3LYP-D4 relaxed the whole of the likeliest cluster in which the solute keeps its protons and ligands. Its vibrations are from one-sided differences of DFT's forces, less the potential's estimate of their anharmonic error. A solute X has the chemical potential of X(H₂O)₁₂, less that of (H₂O)₁₂ at a twelfth of the liquid's concentration. One minimum so stands for the liquid's many arrangements. Bound waters may come off as it relaxes, which leaves more than 12 outer ones, and those further ones are subtracted at water's own chemical potential. The solute's conformation isn't searched again among the waters, so it may keep an inner hydrogen bond that they would really open. A free ligand, or an ion with only water's ligands, usually has the mean of two or three independent searches. Any CCSD(T) value with outer waters is ωB97M-V's, plus what CCSD(T) changes in the reaction without them, in which each proton is for this counted as H₃O⁺ less H₂O. There is none if a species has another form among the waters.", "free_energies": "All methods share the terms for nuclear motion: a rigid rotor with B3LYP-D4's unscaled harmonic vibrations, from differences of its forces, with Grimme's free-rotor entropy for modes under about 100 cm⁻¹. Small imaginary wavenumbers, which waters' nearly free turns often give, count as real. The terms include the spin's multiplicity and the symmetry number, which for a complex and its clusters is that of its donors on the nearest ideal polyhedron, halved if it's chiral and its ligand isn't. A linear complex has the whole molecule's, if that is larger. Other forms, conformers and orbital degeneracy aren't counted. Solutes are at 1 mol/L, and water is the pure liquid.", "energies": "Final energies are single points by PySCF, in the def2-TZVPD basis with density fitting, in SMD's continuum of water at 25 °C, with SMD18's radii for Br and I and at least 2 Å for each metal. Elements past Kr have def2's scalar-relativistic core potentials, and there is no other relativity, no spin–orbit coupling and no counterpoise correction. The second continuum is C-PCM, with 1.2 times the van der Waals radii (1.32 Å for H, and at least 2.4 Å for metals) and no surface tensions. The values in a vacuum are on the same structures. There most ions with two or more negative charges don't bind their last electrons, which only the basis holds in. Open shells are unrestricted. Several fillings of the centre's open shell were tried where its levels lie close. ", "water": "With outer waters, a water molecule's chemical potential is the step from (H₂O)₁₂ to (H₂O)₁₃, by the means of about 16 searches of each. Without them, it's that of one molecule in the continuum, at 55.34 mol/L.", "protons": "With outer waters, the proton's chemical potential is calculated, as the step from (H₂O)₁₂ to H⁺(H₂O)₁₂. Without them it isn't calculated: its hydration free energy is −1112.5 kJ/mol, which Tissandier and colleagues derived from measurements (as given by Kelly, Cramer and Truhlar, J. Phys. Chem. B 111, 408).", "electrons": "The electron is at the standard hydrogen electrode, with H₂ gas at 1 bar calculated in the same method.", "properties": "Charges, spins and Wiberg's bond orders are of ωB97M-V's orbitals in SMD, in intrinsic atomic orbitals that are built on the free atoms' Hartree–Fock orbitals. The frontier levels are that calculation's too, where the lowest empty one is often a diffuse state, and the dipole is about the centre of mass.", "tests": "Of 464 species that were searched again with twice the starts, 13 came out over 14 kJ/mol lower with outer waters, which is 2.5 powers of ten in a constant, and 13 as much higher. The largest fall was 25 kJ/mol. Of 925 searches of outer waters on ions that had several, 1 ended over 25 kJ/mol above their middle one, or the lower of two. Such a stray is left out, but wouldn't be noticed in a complex with a ligand, which nearly always has only one. In 189 reactions with no outer waters, ωB97M-V/def2-QZVPPD was 2.9 kJ/mol from the main method on average (4.2% of their free energies' mean size). In 189 reactions with no outer waters, ωB97M-V by Psi4 was 0.9 kJ/mol from the main method on average (1.3% of their free energies' mean size).", "runs": "The runs below include those on rival forms, whose warnings needn't apply to the forms that are used."}, "doubts": ["Some of these results are doubtful; see the notes after them."], "results": [{"model": "with 12 outer waters", "equation": "[NiCl(H₂O)₅]²⁺ + e⁻ ⇌ [NiCl(H₂O)₅]⁺", "known_error": "Against 76 potentials that were measured, or follow from measured constants, ωB97M-V's values with 12 outer waters were 0.20 V off on average (34% of their mean size), with a mean error of +0.12. The other methods' average misses were: PBE0-D3(BJ) 0.19, r²SCAN-D4 0.31, CCSD(T) 0.08 (on 12). Between like-charged cases that differ only in the ion or the ligand, the 104 changes were off by 35% of their measured mean size, and 96% of the 83 of 0.2 V or more had the right sign. Within one oxidation state, the 46 changes were off by 14% of their measured mean size, and 100% of the 35 of 0.2 V or more had the right sign. The check of ωB97M-V, whose marks were 0.3 V, 50% and 85%, was passed. For the 13 with this case's charges, the mean error was +0.08, with a standard deviation of 0.17. For the 6 with this ligand, the mean error was +0.02, with a standard deviation of 0.19. Too few have this ion to give an error for those.", "scatter": "Independent searches of one solute's outer waters scatter by about 6 kJ/mol, which here is a standard deviation of about 0.08 in the value.", "standard potential against the hydrogen electrode, in V": {"ωB97M-V": 2.71, "PBE0-D3(BJ)": 2.59, "r²SCAN-D4": 1.89}, "agreement": "The 3 methods agree in sign, and span 0.82, or 30% of ωB97M-V's value. They share the structures and the model of the water, whose errors aren't in that spread."}, {"model": "with no outer waters", "equation": "[NiCl(H₂O)₅]²⁺ + e⁻ ⇌ [NiCl(H₂O)₅]⁺", "known_error": "Against 76 potentials that were measured, or follow from measured constants, ωB97M-V's values with no outer waters were 0.47 V off on average (83% of their mean size), with a mean error of +0.43. The other methods' average misses were: PBE0-D3(BJ) 0.36, r²SCAN-D4 0.27, LC-ωPBE-D3(BJ) 0.44, CCSD(T) 0.29 (on 12). Between like-charged cases that differ only in the ion or the ligand, the 104 changes were off by 29% of their measured mean size, and 99% of the 83 of 0.2 V or more had the right sign. Within one oxidation state, the 46 changes were off by 18% of their measured mean size, and 100% of the 35 of 0.2 V or more had the right sign. The check of ωB97M-V, whose marks were 0.3 V, 50% and 85%, was missed. For the 13 with this case's charges, the mean error was +0.54, with a standard deviation of 0.17. For the 6 with this ligand, the mean error was +0.51, with a standard deviation of 0.38. Too few have this ion to give an error for those.", "standard potential against the hydrogen electrode, in V": {"ωB97M-V": 3.33, "PBE0-D3(BJ)": 3.05, "r²SCAN-D4": 2.43, "LC-ωPBE-D3(BJ)": 3.08}, "agreement": "The 4 methods agree in sign, and span 0.90, or 27% of ωB97M-V's value. They share the structures and the model of the water, whose errors aren't in that spread.", "in_another_continuum": {"ωB97M-V in C-PCM": 3.67}}], "free_energy's_parts_kJ_per_mol, with H₂ as the reductant": {"ωB97M-V energy in a vacuum": 232.6, "ωB97M-V SMD solvation": 599.1, "the protons' cited hydration": -1112.5, "B3LYP-D4 nuclear motion, with spin and symmetry": -40.0, "total with no outer waters": -320.9, "ωB97M-V change to the model with outer waters": 59.8, "total with 12 outer waters": -261.0}, "species": [{"species": "[NiCl(H₂O)₅]²⁺", "spin": "doublet", "spins_tried": ["doublet", "quartet"], "ωB97M-V_⟨S²⟩": 0.908, "coordination_number": 6, "shape": "octahedral", "opposite_each_other": ["Cl and H₂O", "H₂O and H₂O", "H₂O and H₂O"], "bonds_to_the_centre": [{"donor": "Cl", "B3LYP-D4_lengths_Å": [2.181], "ωB97M-V_bond_orders": [0.63]}, {"donor": "H₂O", "B3LYP-D4_lengths_Å": [1.943, 2.01, 2.011, 2.036, 2.04], "ωB97M-V_bond_orders": [0.24, 0.25, 0.25, 0.23, 0.23]}], "ωB97M-V_charges_e": {"Ni": 1.49, "Cl": -0.33, "H₂O, on average": 0.17}, "ωB97M-V_spin_on_the_centre": 1.17, "most_positive_proton": {"on": "O", "ωB97M-V_charge_e": 0.456, "B3LYP-D4_bond_length_Å": 0.976}, "ωB97M-V_levels_eV": {"highest filled": -11.561, "lowest empty": -4.264}, "ωB97M-V_dipole_D": 6.12, "ωB97M-V_SMD_solvation_energy_kJ_per_mol": -938.9, "B3LYP-D4_zero_point_energy_kJ_per_mol": 340.0, "symmetry_number": 4, "searched": {"relaxations by the learned potential": 264, "constitutions ranked by DFT": 7, "forms that DFT began to relax": 14}, "other_forms": [{"form": "[NiCl(H₂O)₅]²⁺", "spin": "doublet", "shape": "octahedral", "donors": {"Cl": 1, "H₂O": 5}, "free_energy_above_it_with_no_outer_waters_kJ_per_mol": {"ωB97M-V": 2.3, "PBE0-D3(BJ)": 2.5, "r²SCAN-D4": 2.7, "LC-ωPBE-D3(BJ)": 2.4}}, {"form": "[NiCl(H₂O)₅]²⁺", "spin": "quartet", "shape": "octahedral", "donors": {"Cl": 1, "H₂O": 5}, "free_energy_above_it_with_no_outer_waters_kJ_per_mol": {"ωB97M-V": 11.3, "PBE0-D3(BJ)": 12.7, "r²SCAN-D4": 28.0, "LC-ωPBE-D3(BJ)": 7.9}}], "B3LYP-D4_harmonic_wavenumbers_cm⁻¹": "101 128 132 142 148 160 168 171 180 183 191 209 216 226 231 315 385 405 435 550 568 611 615 666 690 712 718 739 745 817 1569 1577 1578 1584 1593 3677 3700 3704 3711 3716 3754 3778 3783 3784 3787", "B3LYP-D4_atoms_Å": "Ni 0.000 0.000 0.000; Cl -0.967 -1.130 -1.595; O 1.004 -1.611 0.663; O 1.554 0.504 -1.216; O 0.817 0.991 1.457; O -1.519 -0.465 1.280; O -0.904 1.715 -0.532; H -0.647 2.037 -1.415; H 0.987 1.921 1.216; H -2.385 -0.621 0.866; H 1.472 -2.117 -0.026; H 1.660 -0.057 -2.004; H -1.878 1.680 -0.530; H 1.678 0.611 1.716; H -1.662 0.245 1.933; H 0.435 -2.251 1.128; H 2.408 0.463 -0.750", "forms_compared_with_outer_waters": {"about": "Each is from its own search, and as DFT left it. Their free energies are by ωB97M-V and the learned potential's vibrations, and are unsure by about 10 kJ/mol. ", "forms": [{"form": "[NiCl(H₂O)₅]²⁺", "spin": "doublet", "shape": "octahedral", "donors": {"Cl": 1, "H₂O": 5}, "free_energy_kJ_per_mol": 0}, {"form": "[NiCl(H₂O)₅]²⁺", "spin": "quartet", "shape": "octahedral", "donors": {"Cl": 1}}]}, "its_clusters_with_outer_waters": [{"hydrogen_bonds_given_to_the_outer_waters": 10, "hydrogen_bonds_taken_from_them": 2, "ωB97M-V_charge_on_them_e": 0.79, "B3LYP-D4_bonds_to_the_centre_Å": {"Cl": [2.204], "H₂O": [1.924, 1.929, 1.937, 2.118, 2.126]}, "ωB97M-V_chemical_potential_less_that_with_no_outer_waters_kJ_per_mol": -64.4}], "the_first_cluster's_B3LYP-D4_atoms_Å": "Ni 0.000 0.000 0.000; Cl -1.100 -1.276 -1.420; O 1.008 -1.504 0.652; O 1.509 0.404 -1.442; O 1.000 1.048 1.286; O -1.455 -0.303 1.509; O -0.964 1.577 -0.553; H -0.480 2.069 -1.284; H 0.657 1.989 1.376; H -2.398 -0.321 1.173; H 1.509 -2.038 -0.036; H 1.674 -0.300 -2.116; H -1.899 1.427 -0.895; H 1.969 1.072 1.030; H -1.439 0.406 2.197; H 0.433 -2.137 1.175; H 2.361 0.552 -0.951; O -3.972 -0.359 0.620; H -4.591 0.054 1.242; H -3.914 0.263 -0.143; O 0.438 2.698 -2.488; H 0.894 3.517 -2.238; H 1.080 1.975 -2.307; O -0.714 -2.882 2.106; H -1.176 -2.015 2.151; H -0.413 -3.062 3.011; O 2.014 -1.525 -3.328; H 1.259 -1.805 -3.872; H 2.732 -1.344 -3.955; O 4.585 -1.625 0.436; H 3.914 -2.140 -0.068; H 4.604 -2.030 1.316; O -3.422 1.333 -1.458; H -3.868 2.192 -1.520; H -3.432 0.946 -2.373; O -1.553 1.688 3.421; H -1.058 1.494 4.234; H -2.461 1.867 3.717; O 3.452 0.846 0.320; H 3.925 -0.015 0.447; H 4.132 1.559 0.256; O -0.197 3.368 1.676; H -0.757 2.938 2.361; H -0.735 3.315 0.868; O 2.531 -2.852 -1.010; H 2.387 -2.509 -1.925; H 2.411 -3.813 -1.052; O 5.335 2.832 0.168; H 5.041 3.657 0.586; H 5.550 3.086 -0.744; O -3.366 0.169 -3.903; H -3.442 0.784 -4.650; H -2.491 -0.239 -4.011"}, {"species": "[NiCl(H₂O)₅]⁺", "spin": "triplet", "spins_tried": ["triplet"], "ωB97M-V_⟨S²⟩": 2.003, "coordination_number": 6, "shape": "octahedral", "opposite_each_other": ["Cl and H₂O", "H₂O and H₂O", "H₂O and H₂O"], "bonds_to_the_centre": [{"donor": "Cl", "B3LYP-D4_lengths_Å": [2.362], "ωB97M-V_bond_orders": [0.28]}, {"donor": "H₂O", "B3LYP-D4_lengths_Å": [2.101, 2.104, 2.106, 2.106, 2.109], "ωB97M-V_bond_orders": [0.16, 0.16, 0.16, 0.16, 0.14]}], "ωB97M-V_charges_e": {"Ni": 1.36, "Cl": -0.79, "H₂O, on average": 0.09}, "ωB97M-V_spin_on_the_centre": 1.77, "most_positive_proton": {"on": "O", "ωB97M-V_charge_e": 0.434, "B3LYP-D4_bond_length_Å": 0.971}, "ωB97M-V_levels_eV": {"highest filled": -9.891, "lowest empty": 0.467}, "ωB97M-V_dipole_D": 9.1, "ωB97M-V_SMD_solvation_energy_kJ_per_mol": -339.9, "B3LYP-D4_zero_point_energy_kJ_per_mol": 326.0, "symmetry_number": 4, "searched": {"relaxations by the learned potential": 264, "constitutions ranked by DFT": 8, "forms that DFT began to relax": 6}, "B3LYP-D4_harmonic_wavenumbers_cm⁻¹": "24 73 90 98 100 108 124 131 132 141 145 152 161 162 225 260 307 331 333 339 455 475 478 488 495 576 582 587 602 608 1576 1582 1584 1589 1592 3739 3740 3740 3742 3751 3813 3813 3814 3817 3824", "B3LYP-D4_atoms_Å": "Ni 0.000 0.000 0.000; Cl -1.042 1.673 1.302; O 1.495 1.340 -0.630; O 0.891 -1.511 -1.171; O -1.148 0.474 -1.701; O 1.251 -0.630 1.572; O -1.429 -1.428 0.576; H 1.582 1.402 -1.595; H 1.274 2.239 -0.335; H 0.965 -1.281 -2.112; H 1.792 -1.744 -0.894; H -1.674 1.272 -1.529; H -1.800 -0.215 -1.913; H 2.138 -0.235 1.518; H 0.899 -0.334 2.428; H -1.963 -1.102 1.320; H -1.042 -2.263 0.885", "its_clusters_with_outer_waters": [{"hydrogen_bonds_given_to_the_outer_waters": 9, "hydrogen_bonds_taken_from_them": 8, "ωB97M-V_charge_on_them_e": 0.29, "B3LYP-D4_bonds_to_the_centre_Å": {"Cl": [2.471], "H₂O": [2.083, 2.087, 2.116, 2.118, 2.132]}, "ωB97M-V_chemical_potential_less_that_with_no_outer_waters_kJ_per_mol": -11.6}], "the_first_cluster's_B3LYP-D4_atoms_Å": "Ni 0.000 0.000 0.000; Cl -1.039 1.818 1.312; O 1.578 1.206 -0.730; O 0.819 -1.518 -1.253; O -1.190 0.446 -1.694; O 1.204 -0.560 1.605; O -1.359 -1.462 0.610; H 1.490 1.276 -1.714; H 1.584 2.132 -0.378; H 1.350 -1.108 -1.954; H 1.457 -2.108 -0.758; H -1.818 1.197 -1.567; H -1.774 -0.338 -1.866; H 2.157 -0.458 1.396; H 1.037 -0.093 2.459; H -2.080 -1.162 1.223; H -0.891 -2.243 1.007; O 0.086 -3.615 1.399; H 0.187 -3.726 2.356; H 0.990 -3.411 1.069; O 2.530 -2.974 0.162; H 3.038 -3.642 -0.360; H 3.134 -2.223 0.327; O -4.615 0.044 -0.582; H -4.181 0.894 -0.807; H -4.131 -0.617 -1.113; O -3.442 -0.334 1.912; H -3.939 -0.206 1.066; H -2.958 0.504 2.026; O -3.055 2.348 -1.067; H -2.622 2.576 -0.221; H -3.226 3.188 -1.520; O 3.637 -0.351 0.338; H 3.096 0.289 -0.178; H 4.393 0.150 0.679; O -0.689 -3.318 -2.838; H -0.115 -2.719 -2.311; H -0.425 -3.170 -3.758; O -2.731 -1.808 -1.736; H -2.312 -1.879 -0.846; H -2.189 -2.413 -2.291; O 0.929 1.011 -3.365; H 0.809 1.812 -3.897; H 0.044 0.817 -2.980; O 3.813 -4.891 -1.310; H 4.621 -5.236 -0.898; H 4.101 -4.571 -2.180; O 0.463 0.735 3.896; H 1.117 1.327 4.299; H -0.112 1.321 3.365; O 1.422 3.643 0.452; H 0.554 3.399 0.832; H 1.235 4.386 -0.143"}], "notes_on_the_results": {"doubts": ["[NiCl(H₂O)₅]²⁺: Its ⟨S²⟩ is 0.91 in ωB97M-V, against a pure state's 0.75."]}, "run_times": ["a search by a learned potential (OrbMol-v2, with a cheap continuum), with single points and forces by B3LYP-D4 in C-PCM water in PySCF, 3 runs (17 to 20 atoms): 165 to 719 s each on 8 vCPUs (AMD EPYC, Intel Xeon).", "relaxation of the likeliest forms by B3LYP-D4 in C-PCM water, in PySCF, 3 runs (17 to 20 atoms): 728 to 1,692 s each on 8 vCPUs (AMD EPYC, Intel Xeon).", "a search by a learned potential (OrbMol-v2, with a cheap continuum), with single points by B3LYP-D4 in C-PCM water in PySCF, 2 runs (3 to 17 atoms): 18 to 165 s each on 8 vCPUs (AMD EPYC).", "relaxation of the likeliest forms by B3LYP-D4 in C-PCM water, in PySCF (3 atoms): 17 s on 4 vCPUs (AMD EPYC).", "vibrations by B3LYP-D4 in C-PCM water, in PySCF, 2 runs (2 to 3 atoms): 5 to 7 s each on 4 vCPUs (AMD EPYC).", "def2-TZVPD single points in PySCF, in four functionals in SMD water, and in ωB97M-V also in C-PCM and a vacuum, 11 runs (2 to 17 atoms): 5 to 874 s each on 4 vCPUs (AMD EPYC, Intel Xeon).", "vibrations by B3LYP-D4 in C-PCM water, in PySCF, 4 runs (17 atoms): 288 to 445 s each on 16 vCPUs (AMD EPYC, Intel Xeon).", "a search of outer waters by a learned potential (OrbMol-v2, with a cheap continuum), 4 runs (53 atoms): 573 to 862 s each on 32 vCPUs (AMD EPYC, Intel Xeon).", "relaxation with outer waters by B3LYP-D4 in C-PCM water, in PySCF, 5 runs (53 atoms): 1,164 to 2,169 s each on 16 vCPUs (AMD EPYC, Intel Xeon).", "def2-TZVPD single points in PySCF, in three functionals in SMD water, 5 runs (53 atoms): 1,391 to 4,965 s each on 16 vCPUs (AMD EPYC, Intel Xeon).", "a search of outer waters by a learned potential (OrbMol-v2, with a cheap continuum), with a closed-shell stand-in for the centre (53 atoms): 2,021 s on 32 vCPUs (AMD EPYC).", "vibrations with outer waters by B3LYP-D4 in C-PCM water, in PySCF, 6 runs (53 atoms): 1,461 to 2,678 s each on 32 vCPUs (AMD EPYC, Intel Xeon).", "relaxation by B3LYP-D4 in C-PCM water, in PySCF (2 atoms): 17 s on 4 vCPUs (AMD EPYC)."]}